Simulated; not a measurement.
{"material": "amorphous Sn₀.₈Ta₀.₂O₂.₁ on GaN", "family": "amorphous insulators on GaN and silicon carbide", "design": {"channel": "GaN", "host": "Sn", "guest": "Ta", "share": 0.2, "nitrogen": 0}, "what": "one periodic stack of amorphous Sn₀.₈Ta₀.₂O₂.₁ and GaN(0001), with two interfaces", "formula": "Ga120Sn32Ta8H18N120O93", "method": "Quenched from the melt with the learned potential PET-MAD, and partly relaxed in r²SCAN with the channel's inner planes held. The barriers use this stack's line-up, HSE06 edges for the channel, and dielectric-dependent PBE0 edges for the vibrating glass. The channel is two mirrored halves, whose backs are capped with hydrogen and face each other across a gap.", "check_against_measurements": {"summary": "Barriers for holes were compared with 18 photoemission values from three groups, mostly of simple oxides on GaN. A change of insulator within one group's values was 0.63 eV off, against 1.03 eV for predicting no change, but among the metal oxides alone it was hardly better than predicting no change. Barriers for electrons failed the same check (1.6 eV off, no better than no change), and oxynitrides, the interface's own dipole and the other properties are unchecked.", "properties": {"barrier for holes": {"bar": "missed, with an error in a change of 0.63 eV, where 0.5 was allowed and predicting no change gives 1.03", "least_change_taken_as_resolved": "0.65 eV"}}, "failed": {"barrier for electrons": "an error in a change of 1.63 eV, against a bar of 0.50 and 1.60 for predicting no change"}}, "known_limit": "Against 12 measured cases on GaN and SiC, ten of this method's conduction edges were within about 0.8 eV, as often high as low. MgO's was about 3 eV too low, and that of an oxide of Al and Ti 1.5 eV too high. So a change in the barrier for electrons between insulators was no better than predicting none.", "caveats": ["By our own rule, a cell is partly crystallised if its cations' strongest Bragg peak is over half a perfect crystal's. Glassy ones have 0.15 to 0.4 of it, and some lie between.", "The hybrid's gaps of these glasses can miss those of real films by about 2 eV either way. Silica's is 9.9 eV against a measured 8.9 (Afanas'ev and Stesmans, 2000), and MgO's barriers on GaN are 2.3 eV for holes and 0.1 for electrons, against a measured 1.2 and 2.8 (Supardan and colleagues, 2019)."], "quench_ps": 13.8, "partly_crystallised": false, "strongest_bragg_peak_of_the_cations": 0.28, "barriers_ev": {"electrons": -0.244, "holes": 0.893}, "r2scan_gap_at_one_k_point_ev": 1.747, "largest_force_left_ev_angstrom": 0.075, "structure_from_learned_potential": {"lattice_angstrom": [[9.567, 5.524, 0.0], [-9.567, 5.524, 0.0], [0.0, 0.0, 49.497]], "sites_fractional": [["Ga", 0.9955, 0.5023, 0.5657], ["Ga", 0.1656, 0.8326, 0.5684], ["Ga", 0.0003, 0.9997, 0.5674], ["Ga", 0.1659, 0.3365, 0.5668], ["Ga", 0.3353, 0.6676, 0.5679], ["Ga", 0.3295, 0.165, 0.5665], ["Ga", 0.4967, 0.4965, 0.567], ["Ga", 0.6665, 0.8349, 0.5689], ["Ga", 0.4995, 0.9985, 0.5676], ["Ga", 0.662, 0.3333, 0.5656], ["Ga", 0.8329, 0.6702, 0.5674], ["Ga", 0.8324, 0.1667, 0.5657], ["N", 0.1673, 0.6666, 0.5546], ["N", 0.3328, 0.9987, 0.5546], ["N", 0.1634, 0.1669, 0.554], ["N", 0.334, 0.502, 0.5538], ["N", 0.502, 0.8345, 0.5539], ["N", 0.4961, 0.3304, 0.5528], ["N", 0.6649, 0.6677, 0.5552], ["N", 0.833, 0.9994, 0.5544], ["N", 0.6654, 0.1674, 0.554], ["N", 0.8279, 0.5022, 0.5535], ["N", 0.9997, 0.8335, 0.554], ["N", 0.9969, 0.3347, 0.5533], ["Ga", 0.1676, 0.667, 0.515], ["Ga", 0.3334, 0.9995, 0.515], ["Ga", 0.166, 0.1666, 0.5147], ["Ga", 0.3337, 0.5006, 0.5147], ["Ga", 0.5007, 0.8335, 0.5149], ["Ga", 0.4993, 0.3329, 0.5141], ["Ga", 0.6664, 0.6671, 0.5152], ["Ga", 0.8331, 0.9992, 0.5148], ["Ga", 0.6662, 0.1665, 0.5145], ["Ga", 0.8325, 0.5005, 0.5143], ["Ga", 0.0002, 0.8333, 0.5148], ["Ga", 0.9999, 0.3335, 0.5143], ["N", 0.0, 0.5, 0.5014], ["N", 0.1667, 0.8333, 0.5014], ["N", 0.0, 0.0, 0.5014], ["N", 0.1667, 0.3333, 0.5014], ["N", 0.3333, 0.6667, 0.5014], ["N", 0.3333, 0.1667, 0.5014], ["N", 0.5, 0.5, 0.5014], ["N", 0.6667, 0.8333, 0.5014], ["N", 0.5, 0.0, 0.5014], ["N", 0.6667, 0.3333, 0.5014], ["N", 0.8333, 0.6667, 0.5014], ["N", 0.8333, 0.1667, 0.5014], ["Ga", 0.0, 0.5, 0.4619], ["Ga", 0.1667, 0.8333, 0.4619], ["Ga", 0.0, 0.0, 0.4619], ["Ga", 0.1667, 0.3333, 0.4619], ["Ga", 0.3333, 0.6667, 0.4619], ["Ga", 0.3333, 0.1667, 0.4619], ["Ga", 0.5, 0.5, 0.4619], ["Ga", 0.6667, 0.8333, 0.4619], ["Ga", 0.5, 0.0, 0.4619], ["Ga", 0.6667, 0.3333, 0.4619], ["Ga", 0.8333, 0.6667, 0.4619], ["Ga", 0.8333, 0.1667, 0.4619], ["N", 0.1667, 0.6667, 0.449], ["N", 0.3333, 1.0, 0.449], ["N", 0.1667, 0.1667, 0.449], ["N", 0.3333, 0.5, 0.449], ["N", 0.5, 0.8333, 0.449], ["N", 0.5, 0.3333, 0.449], ["N", 0.6667, 0.6667, 0.449], ["N", 0.8333, 1.0, 0.449], ["N", 0.6667, 0.1667, 0.449], ["N", 0.8333, 0.5, 0.449], ["N", 0.0, 0.8333, 0.449], ["N", 1.0, 0.3333, 0.449], ["Ga", 0.1667, 0.6667, 0.4094], ["Ga", 0.3333, 1.0, 0.4094], ["Ga", 0.1667, 0.1667, 0.4094], ["Ga", 0.3333, 0.5, 0.4094], ["Ga", 0.5, 0.8333, 0.4094], ["Ga", 0.5, 0.3333, 0.4094], ["Ga", 0.6667, 0.6667, 0.4094], ["Ga", 0.8333, 1.0, 0.4094], ["Ga", 0.6667, 0.1667, 0.4094], ["Ga", 0.8333, 0.5, 0.4094], ["Ga", 0.0, 0.8333, 0.4094], ["Ga", 1.0, 0.3333, 0.4094], ["N", 0.0, 0.5, 0.3965], ["N", 0.1667, 0.8333, 0.3965], ["N", 0.0, 0.0, 0.3965], ["N", 0.1667, 0.3333, 0.3965], ["N", 0.3333, 0.6667, 0.3965], ["N", 0.3333, 0.1667, 0.3965], ["N", 0.5, 0.5, 0.3965], ["N", 0.6667, 0.8333, 0.3965], ["N", 0.5, 0.0, 0.3965], ["N", 0.6667, 0.3333, 0.3965], ["N", 0.8333, 0.6667, 0.3965], ["N", 0.8333, 0.1667, 0.3965], ["Ga", 0.0, 0.5, 0.357], ["Ga", 0.1667, 0.8333, 0.357], ["Ga", 0.0, 0.0, 0.357], ["Ga", 0.1667, 0.3333, 0.357], ["Ga", 0.3333, 0.6667, 0.357], ["Ga", 0.3333, 0.1667, 0.357], ["Ga", 0.5, 0.5, 0.357], ["Ga", 0.6667, 0.8333, 0.357], ["Ga", 0.5, 0.0, 0.357], ["Ga", 0.6667, 0.3333, 0.357], ["Ga", 0.8333, 0.6667, 0.357], ["Ga", 0.8333, 0.1667, 0.357], ["N", 0.1667, 0.6667, 0.344], ["N", 0.3333, 1.0, 0.344], ["N", 0.1667, 0.1667, 0.344], ["N", 0.3333, 0.5, 0.344], ["N", 0.5, 0.8333, 0.344], ["N", 0.5, 0.3333, 0.344], ["N", 0.6667, 0.6667, 0.344], ["N", 0.8333, 1.0, 0.344], ["N", 0.6667, 0.1667, 0.344], ["N", 0.8333, 0.5, 0.344], ["N", 0.0, 0.8333, 0.344], ["N", 1.0, 0.3333, 0.344], ["H", 0.3333, 1.0, 0.3234], ["H", 0.1667, 0.1667, 0.3234], ["H", 0.3333, 0.5, 0.3234], ["H", 0.5, 0.8333, 0.3234], ["H", 0.6667, 0.6667, 0.3234], ["H", 0.6667, 0.1667, 0.3234], ["H", 0.8333, 0.5, 0.3234], ["H", 0.0, 0.8333, 0.3234], ["H", 1.0, 0.3333, 0.3234], ["Ga", 0.0005, 0.4999, 0.9987], ["Ga", 0.1646, 0.8314, 0.9987], ["Ga", 0.9986, 0.997, 0.0014], ["Ga", 0.1646, 0.3292, 0.0008], ["Ga", 0.3312, 0.6646, 0.001], ["Ga", 0.3355, 0.1655, 0.0012], ["Ga", 0.4995, 0.4984, 0.0008], ["Ga", 0.6647, 0.8296, 0.001], ["Ga", 0.4983, 0.9974, 0.0004], ["Ga", 0.6671, 0.3314, 1.0], ["Ga", 0.8334, 0.6645, 1.0], ["Ga", 0.8325, 0.1642, 1.0], ["N", 0.1647, 0.6661, 0.013], ["N", 0.3306, 0.9966, 0.0128], ["N", 0.1669, 0.1645, 0.0136], ["N", 0.3319, 0.4966, 0.0132], ["N", 0.4984, 0.8295, 0.0136], ["N", 0.5014, 0.3331, 0.0133], ["N", 0.6666, 0.6641, 0.0131], ["N", 0.8318, 0.9963, 0.0136], ["N", 0.6659, 0.1658, 0.0133], ["N", 0.8336, 0.4981, 0.0127], ["N", 0.9988, 0.8299, 0.0132], ["N", 0.9996, 0.333, 0.0124], ["Ga", 0.1662, 0.6669, 0.0521], ["Ga", 0.3327, 0.9989, 0.0522], ["Ga", 0.1669, 0.1666, 0.0527], ["Ga", 0.3332, 0.4997, 0.0525], ["Ga", 0.4999, 0.8329, 0.0526], ["Ga", 0.5007, 0.3335, 0.0526], ["Ga", 0.6671, 0.6665, 0.0525], ["Ga", 0.8332, 0.9998, 0.0526], ["Ga", 0.6667, 0.1668, 0.0523], ["Ga", 0.8338, 0.4998, 0.0521], ["Ga", 0.0002, 0.8326, 0.0523], ["Ga", 0.9999, 0.3338, 0.052], ["N", 0.0, 0.5, 0.0654], ["N", 0.1667, 0.8333, 0.0654], ["N", 0.0, 0.0, 0.0654], ["N", 0.1667, 0.3333, 0.0654], ["N", 0.3333, 0.6667, 0.0654], ["N", 0.3333, 0.1667, 0.0654], ["N", 0.5, 0.5, 0.0654], ["N", 0.6667, 0.8333, 0.0654], ["N", 0.5, 0.0, 0.0654], ["N", 0.6667, 0.3333, 0.0654], ["N", 0.8333, 0.6667, 0.0654], ["N", 0.8333, 0.1667, 0.0654], ["Ga", 0.0, 0.5, 0.1049], ["Ga", 0.1667, 0.8333, 0.1049], ["Ga", 0.0, 0.0, 0.1049], ["Ga", 0.1667, 0.3333, 0.1049], ["Ga", 0.3333, 0.6667, 0.1049], ["Ga", 0.3333, 0.1667, 0.1049], ["Ga", 0.5, 0.5, 0.1049], ["Ga", 0.6667, 0.8333, 0.1049], ["Ga", 0.5, 0.0, 0.1049], ["Ga", 0.6667, 0.3333, 0.1049], ["Ga", 0.8333, 0.6667, 0.1049], ["Ga", 0.8333, 0.1667, 0.1049], ["N", 0.1667, 0.6667, 0.1179], ["N", 0.3333, 1.0, 0.1179], ["N", 0.1667, 0.1667, 0.1179], ["N", 0.3333, 0.5, 0.1179], ["N", 0.5, 0.8333, 0.1179], ["N", 0.5, 0.3333, 0.1179], ["N", 0.6667, 0.6667, 0.1179], ["N", 0.8333, 1.0, 0.1179], ["N", 0.6667, 0.1667, 0.1179], ["N", 0.8333, 0.5, 0.1179], ["N", 0.0, 0.8333, 0.1179], ["N", 1.0, 0.3333, 0.1179], ["Ga", 0.1667, 0.6667, 0.1574], ["Ga", 0.3333, 1.0, 0.1574], ["Ga", 0.1667, 0.1667, 0.1574], ["Ga", 0.3333, 0.5, 0.1574], ["Ga", 0.5, 0.8333, 0.1574], ["Ga", 0.5, 0.3333, 0.1574], ["Ga", 0.6667, 0.6667, 0.1574], ["Ga", 0.8333, 1.0, 0.1574], ["Ga", 0.6667, 0.1667, 0.1574], ["Ga", 0.8333, 0.5, 0.1574], ["Ga", 0.0, 0.8333, 0.1574], ["Ga", 1.0, 0.3333, 0.1574], ["N", 0.0, 0.5, 0.1703], ["N", 0.1667, 0.8333, 0.1703], ["N", 0.0, 0.0, 0.1703], ["N", 0.1667, 0.3333, 0.1703], ["N", 0.3333, 0.6667, 0.1703], ["N", 0.3333, 0.1667, 0.1703], ["N", 0.5, 0.5, 0.1703], ["N", 0.6667, 0.8333, 0.1703], ["N", 0.5, 0.0, 0.1703], ["N", 0.6667, 0.3333, 0.1703], ["N", 0.8333, 0.6667, 0.1703], ["N", 0.8333, 0.1667, 0.1703], ["Ga", 0.0, 0.5, 0.2099], ["Ga", 0.1667, 0.8333, 0.2099], ["Ga", 0.0, 0.0, 0.2099], ["Ga", 0.1667, 0.3333, 0.2099], ["Ga", 0.3333, 0.6667, 0.2099], ["Ga", 0.3333, 0.1667, 0.2099], ["Ga", 0.5, 0.5, 0.2099], ["Ga", 0.6667, 0.8333, 0.2099], ["Ga", 0.5, 0.0, 0.2099], ["Ga", 0.6667, 0.3333, 0.2099], ["Ga", 0.8333, 0.6667, 0.2099], ["Ga", 0.8333, 0.1667, 0.2099], ["N", 0.1667, 0.6667, 0.2228], ["N", 0.3333, 1.0, 0.2228], ["N", 0.1667, 0.1667, 0.2228], ["N", 0.3333, 0.5, 0.2228], ["N", 0.5, 0.8333, 0.2228], ["N", 0.5, 0.3333, 0.2228], ["N", 0.6667, 0.6667, 0.2228], ["N", 0.8333, 1.0, 0.2228], ["N", 0.6667, 0.1667, 0.2228], ["N", 0.8333, 0.5, 0.2228], ["N", 0.0, 0.8333, 0.2228], ["N", 1.0, 0.3333, 0.2228], ["H", 0.3333, 1.0, 0.2434], ["H", 0.1667, 0.1667, 0.2434], ["H", 0.3333, 0.5, 0.2434], ["H", 0.5, 0.8333, 0.2434], ["H", 0.6667, 0.6667, 0.2434], ["H", 0.6667, 0.1667, 0.2434], ["H", 0.8333, 0.5, 0.2434], ["H", 0.0, 0.8333, 0.2434], ["H", 1.0, 0.3333, 0.2434], ["O", 0.2011, 0.5276, 0.9158], ["Ta", 0.6602, 0.5233, 0.8244], ["O", 0.4181, 0.101, 0.8033], ["O", 0.0587, 0.8106, 0.764], ["O", 0.1359, 0.162, 0.6961], ["O", 0.8281, 0.1455, 0.9639], ["O", 0.9972, 0.5143, 0.9614], ["O", 0.4982, 0.5059, 0.9627], ["O", 0.9308, 0.9053, 0.8047], ["O", 0.312, 0.4933, 0.6946], ["O", 0.2976, 0.6314, 0.9646], ["O", 0.1626, 0.8318, 0.6048], ["Ta", 0.6019, 0.2843, 0.7083], ["O", 0.8134, 0.758, 0.7572], ["O", 0.5266, 0.996, 0.6044], ["O", 0.4799, 0.6334, 0.9185], ["O", 0.5107, 0.0997, 0.6964], ["Sn", 0.9127, 0.6587, 0.738], ["O", 0.6772, 0.0084, 0.7698], ["Ta", 0.5021, 0.8246, 0.7809], ["Sn", 0.2938, 0.4956, 0.8266], ["O", 0.9394, 0.6253, 0.6522], ["O", 0.9574, 0.272, 0.7551], ["Ta", 0.9865, 0.9476, 0.7695], ["O", 0.6703, 0.0259, 0.909], ["O", 0.7139, 0.2347, 0.7352], ["O", 0.8238, 0.8178, 0.9191], ["Sn", 0.9944, 0.8359, 0.9363], ["Sn", 0.3365, 0.9259, 0.6846], ["Sn", 0.6612, 0.996, 0.9468], ["O", 0.3267, 0.7771, 0.7082], ["Ta", 0.5025, 0.8132, 0.6302], ["Sn", 0.6594, 0.6712, 0.9369], ["O", 0.6948, 0.7062, 0.8306], ["O", 0.3255, 0.8042, 0.9118], ["Sn", 0.3532, 0.2534, 0.8234], ["O", 0.9557, 0.4858, 0.6023], ["O", 0.4575, 0.331, 0.7005], ["O", 0.0364, 0.1541, 0.789], ["O", 0.8419, 0.5416, 0.8273], ["O", 0.3657, 0.8658, 0.7716], ["Ta", 0.1395, 0.3473, 0.7703], ["O", 0.4954, 0.4633, 0.6029], ["O", 0.5124, 0.6837, 0.6524], ["O", 0.6303, 0.6389, 0.703], ["O", 0.1601, 0.3594, 0.6026], ["O", 0.9106, 0.0189, 0.7446], ["Sn", 0.4975, 0.5252, 0.6756], ["O", 0.6256, 0.4775, 0.7889], ["O", 0.5839, 0.9449, 0.8165], ["Sn", 0.6917, 0.3648, 0.7663], ["O", 0.6634, 0.4992, 0.9216], ["O", 0.3494, 0.1826, 0.9638], ["Sn", 0.3027, 0.1884, 0.7296], ["Sn", 0.3726, 0.6856, 0.8892], ["O", 0.9049, 0.5257, 0.7699], ["O", 0.4946, 0.2403, 0.7457], ["Ta", 0.444, 0.3141, 0.6271], ["O", 0.1068, 0.4749, 0.6536], ["O", 0.2952, 0.3697, 0.7955], ["O", 0.8439, 0.6729, 0.6057], ["Sn", 0.1754, 0.6761, 0.9372], ["O", 0.4607, 0.4628, 0.8371], ["Sn", 0.6417, 0.1524, 0.6297], ["O", 0.916, 0.8141, 0.7113], ["Sn", 0.0206, 0.8246, 0.6284], ["O", 0.4038, 0.8708, 0.6526], ["O", 0.8226, 0.3509, 0.9103], ["O", 0.5578, 0.3088, 0.8351], ["O", 0.4992, 0.1877, 0.9096], ["O", 0.9862, 0.9766, 0.605], ["O", 0.6533, 0.8209, 0.963], ["Sn", 0.5034, 0.3165, 0.9368], ["O", 0.8215, 0.3328, 0.6428], ["O", 0.683, 0.0053, 0.6466], ["O", 0.1464, 0.8158, 0.9614], ["Sn", 0.2097, 0.5794, 0.7165], ["Ta", 0.789, 0.1125, 0.7422], ["Sn", 0.2413, 0.9289, 0.7896], ["Sn", 0.0097, 0.5727, 0.8045], ["O", 0.2256, 0.3016, 0.7434], ["O", 0.68, 0.8529, 0.6069], ["O", 0.8277, 0.6666, 0.9622], ["O", 0.7207, 0.9781, 0.7135], ["O", 0.6678, 0.3482, 0.9624], ["O", 0.1997, 0.0639, 0.7659], ["O", 0.9943, 0.1974, 0.6482], ["Sn", 0.6772, 0.8714, 0.8423], ["O", 0.9225, 0.9017, 0.6542], ["O", 0.2342, 0.9998, 0.7109], ["O", 0.2608, 0.5775, 0.8586], ["O", 0.6454, 0.3256, 0.6041], ["O", 0.3313, 0.3259, 0.9224], ["O", 0.735, 0.2697, 0.7951], ["Sn", 0.597, 0.1461, 0.8214], ["O", 0.7222, 0.4794, 0.733], ["O", 0.6167, 0.4725, 0.649], ["O", 0.4243, 0.6754, 0.8052], ["O", 0.206, 0.5331, 0.7547], ["Sn", 0.6624, 0.1873, 0.8945], ["O", 0.1297, 0.0065, 0.9162], ["Sn", 0.9566, 0.4848, 0.6777], ["O", 0.5582, 0.7982, 0.8731], ["Sn", 0.0023, 0.3522, 0.6214], ["O", 0.3253, 0.175, 0.6034], ["O", 0.194, 0.0527, 0.824], ["O", 0.1726, 0.3156, 0.9631], ["Sn", 0.853, 0.0089, 0.6288], ["O", 0.1549, 0.7621, 0.8139], ["O", 0.8655, 0.0268, 0.8497], ["Sn", 0.1506, 0.3273, 0.6745], ["Sn", 0.8352, 0.4876, 0.9368], ["O", 0.9968, 0.6653, 0.9198], ["O", 0.3765, 0.7001, 0.604], ["O", 0.0313, 0.6154, 0.7113], ["Sn", 0.0565, 0.9592, 0.6874], ["O", 0.3346, 0.3538, 0.6532], ["O", 0.5509, 0.7503, 0.752], ["O", 0.4982, 0.9852, 0.9643], ["O", 0.4994, 0.1915, 0.6456], ["Sn", 0.715, 0.8006, 0.7261], ["Sn", 0.3178, 0.4872, 0.9409], ["Sn", 0.788, 0.495, 0.6266], ["O", 0.0423, 0.3891, 0.7016], ["O", 0.023, 0.9966, 0.9647], ["Sn", 0.1775, 0.154, 0.9423], ["O", 0.838, 0.1665, 0.6041], ["O", 0.1056, 0.4553, 0.8058], ["Sn", 0.032, 0.0917, 0.8271], ["O", 0.1624, 0.9033, 0.6622], ["O", 0.1905, 0.2753, 0.8426], ["O", 0.6564, 0.1284, 0.8575], ["O", 0.7569, 0.3868, 0.6872]]}, "structure_after_r2scan": {"lattice_angstrom": [[9.567, 5.524, 0.0], [-9.567, 5.524, 0.0], [0.0, 0.0, 49.497]], "sites_fractional": [["Ga", 0.9959, 0.5028, 0.5655], ["Ga", 0.1663, 0.8337, 0.5682], ["Ga", 0.0007, 0.0003, 0.5671], ["Ga", 0.1666, 0.338, 0.5665], ["Ga", 0.3366, 0.6688, 0.5677], ["Ga", 0.3301, 0.1661, 0.5662], ["Ga", 0.498, 0.4972, 0.5667], ["Ga", 0.6673, 0.836, 0.5686], ["Ga", 0.5011, 0.9998, 0.5673], ["Ga", 0.6628, 0.3338, 0.5654], ["Ga", 0.834, 0.6711, 0.5672], ["Ga", 0.8336, 0.1676, 0.5654], ["N", 0.1681, 0.6676, 0.5547], ["N", 0.3338, 0.9997, 0.5546], ["N", 0.1641, 0.1681, 0.554], ["N", 0.3353, 0.5031, 0.5538], ["N", 0.503, 0.8356, 0.5538], ["N", 0.4971, 0.331, 0.5527], ["N", 0.666, 0.6688, 0.5552], ["N", 0.8337, 0.0002, 0.5542], ["N", 0.6668, 0.1686, 0.5539], ["N", 0.8285, 0.503, 0.5534], ["N", 0.0005, 0.8345, 0.5539], ["N", 0.9976, 0.3358, 0.5531], ["Ga", 0.1677, 0.6673, 0.515], ["Ga", 0.3335, 0.9997, 0.515], ["Ga", 0.1661, 0.1669, 0.5146], ["Ga", 0.3338, 0.5008, 0.5146], ["Ga", 0.5008, 0.8336, 0.5148], ["Ga", 0.4994, 0.333, 0.514], ["Ga", 0.6666, 0.6673, 0.5152], ["Ga", 0.8332, 0.9994, 0.5147], ["Ga", 0.6664, 0.1666, 0.5144], ["Ga", 0.8325, 0.5007, 0.5142], ["Ga", 0.0003, 0.8334, 0.5146], ["Ga", 0.9999, 0.3337, 0.5142], ["N", 0.0, 0.5, 0.5014], ["N", 0.1667, 0.8333, 0.5014], ["N", 0.0, 0.0, 0.5014], ["N", 0.1667, 0.3333, 0.5014], ["N", 0.3333, 0.6667, 0.5014], ["N", 0.3333, 0.1667, 0.5014], ["N", 0.5, 0.5, 0.5014], ["N", 0.6667, 0.8333, 0.5014], ["N", 0.5, 0.0, 0.5014], ["N", 0.6667, 0.3333, 0.5014], ["N", 0.8333, 0.6667, 0.5014], ["N", 0.8333, 0.1667, 0.5014], ["Ga", 0.0, 0.5, 0.4619], ["Ga", 0.1667, 0.8333, 0.4619], ["Ga", 0.0, 0.0, 0.4619], ["Ga", 0.1667, 0.3333, 0.4619], ["Ga", 0.3333, 0.6667, 0.4619], ["Ga", 0.3333, 0.1667, 0.4619], ["Ga", 0.5, 0.5, 0.4619], ["Ga", 0.6667, 0.8333, 0.4619], ["Ga", 0.5, 0.0, 0.4619], ["Ga", 0.6667, 0.3333, 0.4619], ["Ga", 0.8333, 0.6667, 0.4619], ["Ga", 0.8333, 0.1667, 0.4619], ["N", 0.1667, 0.6667, 0.449], ["N", 0.3333, 1.0, 0.449], ["N", 0.1667, 0.1667, 0.449], ["N", 0.3333, 0.5, 0.449], ["N", 0.5, 0.8333, 0.449], ["N", 0.5, 0.3333, 0.449], ["N", 0.6667, 0.6667, 0.449], ["N", 0.8333, 1.0, 0.449], ["N", 0.6667, 0.1667, 0.449], ["N", 0.8333, 0.5, 0.449], ["N", 0.0, 0.8333, 0.449], ["N", 1.0, 0.3333, 0.449], ["Ga", 0.1667, 0.6667, 0.4094], ["Ga", 0.3333, 1.0, 0.4094], ["Ga", 0.1667, 0.1667, 0.4094], ["Ga", 0.3333, 0.5, 0.4094], ["Ga", 0.5, 0.8333, 0.4094], ["Ga", 0.5, 0.3333, 0.4094], ["Ga", 0.6667, 0.6667, 0.4094], ["Ga", 0.8333, 1.0, 0.4094], ["Ga", 0.6667, 0.1667, 0.4094], ["Ga", 0.8333, 0.5, 0.4094], ["Ga", 0.0, 0.8333, 0.4094], ["Ga", 1.0, 0.3333, 0.4094], ["N", 0.0, 0.5, 0.3965], ["N", 0.1667, 0.8333, 0.3965], ["N", 0.0, 0.0, 0.3965], ["N", 0.1667, 0.3333, 0.3965], ["N", 0.3333, 0.6667, 0.3965], ["N", 0.3333, 0.1667, 0.3965], ["N", 0.5, 0.5, 0.3965], ["N", 0.6667, 0.8333, 0.3965], ["N", 0.5, 0.0, 0.3965], ["N", 0.6667, 0.3333, 0.3965], ["N", 0.8333, 0.6667, 0.3965], ["N", 0.8333, 0.1667, 0.3965], ["Ga", 0.0, 0.5, 0.357], ["Ga", 0.1667, 0.8333, 0.357], ["Ga", 0.0, 0.0, 0.357], ["Ga", 0.1667, 0.3333, 0.357], ["Ga", 0.3333, 0.6667, 0.357], ["Ga", 0.3333, 0.1667, 0.357], ["Ga", 0.5, 0.5, 0.357], ["Ga", 0.6667, 0.8333, 0.357], ["Ga", 0.5, 0.0, 0.357], ["Ga", 0.6667, 0.3333, 0.357], ["Ga", 0.8333, 0.6667, 0.357], ["Ga", 0.8333, 0.1667, 0.357], ["N", 0.1667, 0.6667, 0.344], ["N", 0.3333, 1.0, 0.344], ["N", 0.1667, 0.1667, 0.344], ["N", 0.3333, 0.5, 0.344], ["N", 0.5, 0.8333, 0.344], ["N", 0.5, 0.3333, 0.344], ["N", 0.6667, 0.6667, 0.344], ["N", 0.8333, 1.0, 0.344], ["N", 0.6667, 0.1667, 0.344], ["N", 0.8333, 0.5, 0.344], ["N", 0.0, 0.8333, 0.344], ["N", 1.0, 0.3333, 0.344], ["H", 0.3333, 1.0, 0.3234], ["H", 0.1667, 0.1667, 0.3234], ["H", 0.3333, 0.5, 0.3234], ["H", 0.5, 0.8333, 0.3234], ["H", 0.6667, 0.6667, 0.3234], ["H", 0.6667, 0.1667, 0.3234], ["H", 0.8333, 0.5, 0.3234], ["H", 0.0, 0.8333, 0.3234], ["H", 1.0, 0.3333, 0.3234], ["Ga", 0.002, 0.5012, 0.9987], ["Ga", 0.1661, 0.8326, 0.9987], ["Ga", 0.0003, 0.9982, 0.0012], ["Ga", 0.1659, 0.3305, 0.0005], ["Ga", 0.3325, 0.6656, 0.0009], ["Ga", 0.3371, 0.1668, 0.001], ["Ga", 0.5009, 0.4996, 0.0007], ["Ga", 0.6663, 0.8308, 0.0009], ["Ga", 0.4999, 0.9987, 0.0001], ["Ga", 0.6686, 0.3326, 0.9999], ["Ga", 0.8348, 0.6656, 0.0], ["Ga", 0.8342, 0.1658, 1.0], ["N", 0.1664, 0.6672, 0.0128], ["N", 0.3323, 0.998, 0.0126], ["N", 0.1686, 0.1658, 0.0133], ["N", 0.3334, 0.4978, 0.013], ["N", 0.4999, 0.8308, 0.0133], ["N", 0.5029, 0.3343, 0.013], ["N", 0.668, 0.6652, 0.0129], ["N", 0.8334, 0.9975, 0.0133], ["N", 0.6673, 0.167, 0.0131], ["N", 0.8351, 0.4994, 0.0125], ["N", 0.0003, 0.8311, 0.013], ["N", 0.0014, 0.3345, 0.0123], ["Ga", 0.1662, 0.6669, 0.0522], ["Ga", 0.3329, 0.9991, 0.0522], ["Ga", 0.167, 0.1667, 0.0527], ["Ga", 0.3333, 0.4998, 0.0525], ["Ga", 0.4999, 0.8331, 0.0526], ["Ga", 0.5008, 0.3336, 0.0525], ["Ga", 0.6672, 0.6667, 0.0525], ["Ga", 0.8333, 0.9998, 0.0526], ["Ga", 0.6667, 0.1669, 0.0523], ["Ga", 0.8338, 0.4999, 0.0521], ["Ga", 0.0003, 0.8328, 0.0524], ["Ga", 0.0, 0.3339, 0.0521], ["N", 0.0, 0.5, 0.0654], ["N", 0.1667, 0.8333, 0.0654], ["N", 0.0, 0.0, 0.0654], ["N", 0.1667, 0.3333, 0.0654], ["N", 0.3333, 0.6667, 0.0654], ["N", 0.3333, 0.1667, 0.0654], ["N", 0.5, 0.5, 0.0654], ["N", 0.6667, 0.8333, 0.0654], ["N", 0.5, 0.0, 0.0654], ["N", 0.6667, 0.3333, 0.0654], ["N", 0.8333, 0.6667, 0.0654], ["N", 0.8333, 0.1667, 0.0654], ["Ga", 0.0, 0.5, 0.1049], ["Ga", 0.1667, 0.8333, 0.1049], ["Ga", 0.0, 0.0, 0.1049], ["Ga", 0.1667, 0.3333, 0.1049], ["Ga", 0.3333, 0.6667, 0.1049], ["Ga", 0.3333, 0.1667, 0.1049], ["Ga", 0.5, 0.5, 0.1049], ["Ga", 0.6667, 0.8333, 0.1049], ["Ga", 0.5, 0.0, 0.1049], ["Ga", 0.6667, 0.3333, 0.1049], ["Ga", 0.8333, 0.6667, 0.1049], ["Ga", 0.8333, 0.1667, 0.1049], ["N", 0.1667, 0.6667, 0.1179], ["N", 0.3333, 1.0, 0.1179], ["N", 0.1667, 0.1667, 0.1179], ["N", 0.3333, 0.5, 0.1179], ["N", 0.5, 0.8333, 0.1179], ["N", 0.5, 0.3333, 0.1179], ["N", 0.6667, 0.6667, 0.1179], ["N", 0.8333, 1.0, 0.1179], ["N", 0.6667, 0.1667, 0.1179], ["N", 0.8333, 0.5, 0.1179], ["N", 0.0, 0.8333, 0.1179], ["N", 1.0, 0.3333, 0.1179], ["Ga", 0.1667, 0.6667, 0.1574], ["Ga", 0.3333, 1.0, 0.1574], ["Ga", 0.1667, 0.1667, 0.1574], ["Ga", 0.3333, 0.5, 0.1574], ["Ga", 0.5, 0.8333, 0.1574], ["Ga", 0.5, 0.3333, 0.1574], ["Ga", 0.6667, 0.6667, 0.1574], ["Ga", 0.8333, 1.0, 0.1574], ["Ga", 0.6667, 0.1667, 0.1574], ["Ga", 0.8333, 0.5, 0.1574], ["Ga", 0.0, 0.8333, 0.1574], ["Ga", 1.0, 0.3333, 0.1574], ["N", 0.0, 0.5, 0.1703], ["N", 0.1667, 0.8333, 0.1703], ["N", 0.0, 0.0, 0.1703], ["N", 0.1667, 0.3333, 0.1703], ["N", 0.3333, 0.6667, 0.1703], ["N", 0.3333, 0.1667, 0.1703], ["N", 0.5, 0.5, 0.1703], ["N", 0.6667, 0.8333, 0.1703], ["N", 0.5, 0.0, 0.1703], ["N", 0.6667, 0.3333, 0.1703], ["N", 0.8333, 0.6667, 0.1703], ["N", 0.8333, 0.1667, 0.1703], ["Ga", 0.0, 0.5, 0.2099], ["Ga", 0.1667, 0.8333, 0.2099], ["Ga", 0.0, 0.0, 0.2099], ["Ga", 0.1667, 0.3333, 0.2099], ["Ga", 0.3333, 0.6667, 0.2099], ["Ga", 0.3333, 0.1667, 0.2099], ["Ga", 0.5, 0.5, 0.2099], ["Ga", 0.6667, 0.8333, 0.2099], ["Ga", 0.5, 0.0, 0.2099], ["Ga", 0.6667, 0.3333, 0.2099], ["Ga", 0.8333, 0.6667, 0.2099], ["Ga", 0.8333, 0.1667, 0.2099], ["N", 0.1667, 0.6667, 0.2228], ["N", 0.3333, 1.0, 0.2228], ["N", 0.1667, 0.1667, 0.2228], ["N", 0.3333, 0.5, 0.2228], ["N", 0.5, 0.8333, 0.2228], ["N", 0.5, 0.3333, 0.2228], ["N", 0.6667, 0.6667, 0.2228], ["N", 0.8333, 1.0, 0.2228], ["N", 0.6667, 0.1667, 0.2228], ["N", 0.8333, 0.5, 0.2228], ["N", 0.0, 0.8333, 0.2228], ["N", 1.0, 0.3333, 0.2228], ["H", 0.3333, 1.0, 0.2434], ["H", 0.1667, 0.1667, 0.2434], ["H", 0.3333, 0.5, 0.2434], ["H", 0.5, 0.8333, 0.2434], ["H", 0.6667, 0.6667, 0.2434], ["H", 0.6667, 0.1667, 0.2434], ["H", 0.8333, 0.5, 0.2434], ["H", 0.0, 0.8333, 0.2434], ["H", 1.0, 0.3333, 0.2434], ["O", 0.2055, 0.5297, 0.9156], ["Ta", 0.6698, 0.5278, 0.8258], ["O", 0.4272, 0.112, 0.8034], ["O", 0.0665, 0.8252, 0.7631], ["O", 0.1415, 0.1681, 0.6953], ["O", 0.8324, 0.1505, 0.9637], ["O", 0.0006, 0.5163, 0.9612], ["O", 0.5017, 0.5087, 0.9624], ["O", 0.929, 0.914, 0.804], ["O", 0.3159, 0.499, 0.694], ["O", 0.3038, 0.6361, 0.9641], ["O", 0.1616, 0.8335, 0.6047], ["Ta", 0.6079, 0.2868, 0.7088], ["O", 0.8197, 0.7744, 0.7566], ["O", 0.5311, 0.0, 0.6039], ["O", 0.4858, 0.6363, 0.9177], ["O", 0.5182, 0.1044, 0.6959], ["Sn", 0.9218, 0.67, 0.7381], ["O", 0.6955, 0.0086, 0.7697], ["Ta", 0.5104, 0.8336, 0.7808], ["Sn", 0.305, 0.5036, 0.8264], ["O", 0.9422, 0.6277, 0.652], ["O", 0.9667, 0.2847, 0.7555], ["Ta", 0.9945, 0.9624, 0.769], ["O", 0.6812, 0.032, 0.9091], ["O", 0.7205, 0.2382, 0.7357], ["O", 0.8284, 0.8179, 0.9183], ["Sn", 0.9996, 0.8399, 0.9362], ["Sn", 0.3417, 0.9326, 0.684], ["Sn", 0.6658, 0.9994, 0.947], ["O", 0.3307, 0.7812, 0.7069], ["Ta", 0.5059, 0.8153, 0.63], ["Sn", 0.6642, 0.6742, 0.9369], ["O", 0.7028, 0.7103, 0.8327], ["O", 0.3257, 0.8067, 0.9114], ["Sn", 0.3594, 0.2587, 0.8231], ["O", 0.9543, 0.4852, 0.6019], ["O", 0.4629, 0.3335, 0.7004], ["O", 0.0462, 0.163, 0.7888], ["O", 0.8515, 0.5442, 0.828], ["O", 0.378, 0.8809, 0.7721], ["Ta", 0.1491, 0.3573, 0.77], ["O", 0.4972, 0.4636, 0.6025], ["O", 0.5149, 0.6843, 0.6519], ["O", 0.6351, 0.643, 0.7018], ["O", 0.1615, 0.3658, 0.6022], ["O", 0.9398, 0.0446, 0.7426], ["Sn", 0.4993, 0.5264, 0.6751], ["O", 0.6384, 0.4889, 0.79], ["O", 0.5955, 0.9558, 0.8163], ["Sn", 0.7014, 0.3757, 0.7665], ["O", 0.6662, 0.5022, 0.9212], ["O", 0.3517, 0.1843, 0.9633], ["Sn", 0.3102, 0.1967, 0.7296], ["Sn", 0.3759, 0.6897, 0.8893], ["O", 0.9153, 0.5367, 0.7702], ["O", 0.5035, 0.2516, 0.746], ["Ta", 0.4444, 0.3149, 0.6269], ["O", 0.1084, 0.4793, 0.6534], ["O", 0.3054, 0.3777, 0.7951], ["O", 0.846, 0.6739, 0.6056], ["Sn", 0.1784, 0.6781, 0.9373], ["O", 0.467, 0.4674, 0.837], ["Sn", 0.6422, 0.1536, 0.63], ["O", 0.9198, 0.8145, 0.7101], ["Sn", 0.0215, 0.8261, 0.6287], ["O", 0.4083, 0.8772, 0.652], ["O", 0.8299, 0.3609, 0.9096], ["O", 0.5656, 0.3149, 0.8359], ["O", 0.5067, 0.1923, 0.9093], ["O", 0.9869, 0.9778, 0.6047], ["O", 0.6584, 0.8236, 0.9626], ["Sn", 0.5072, 0.319, 0.9367], ["O", 0.822, 0.3338, 0.6428], ["O", 0.6864, 0.0078, 0.6464], ["O", 0.151, 0.8195, 0.9612], ["Sn", 0.215, 0.5849, 0.7163], ["Ta", 0.8021, 0.1202, 0.7423], ["Sn", 0.2474, 0.9394, 0.7896], ["Sn", 0.0177, 0.5782, 0.8051], ["O", 0.2343, 0.3129, 0.7426], ["O", 0.6823, 0.8561, 0.6066], ["O", 0.8308, 0.6683, 0.9619], ["O", 0.7325, 0.983, 0.7141], ["O", 0.671, 0.3506, 0.9622], ["O", 0.2109, 0.0753, 0.7654], ["O", 0.9989, 0.2015, 0.6478], ["Sn", 0.6839, 0.8767, 0.8424], ["O", 0.9272, 0.9072, 0.6543], ["O", 0.2422, 0.0093, 0.7105], ["O", 0.2666, 0.5803, 0.8585], ["O", 0.6465, 0.3258, 0.604], ["O", 0.3354, 0.3283, 0.9218], ["O", 0.7405, 0.2741, 0.7946], ["Sn", 0.606, 0.1551, 0.8218], ["O", 0.7329, 0.491, 0.7333], ["O", 0.6187, 0.4735, 0.6487], ["O", 0.4355, 0.6844, 0.8052], ["O", 0.2143, 0.5428, 0.7545], ["Sn", 0.6716, 0.1929, 0.8948], ["O", 0.134, 0.0111, 0.9159], ["Sn", 0.961, 0.4911, 0.6779], ["O", 0.5558, 0.8106, 0.8719], ["Sn", 0.0032, 0.3547, 0.6214], ["O", 0.3268, 0.1775, 0.6031], ["O", 0.1988, 0.0555, 0.8224], ["O", 0.1766, 0.3194, 0.9626], ["Sn", 0.857, 0.013, 0.6286], ["O", 0.1618, 0.7695, 0.8129], ["O", 0.8715, 0.0326, 0.8499], ["Sn", 0.1534, 0.3321, 0.6743], ["Sn", 0.8387, 0.4925, 0.9371], ["O", 0.0008, 0.6689, 0.9195], ["O", 0.3803, 0.7038, 0.6037], ["O", 0.0378, 0.6223, 0.7112], ["Sn", 0.0616, 0.9652, 0.6876], ["O", 0.3356, 0.3566, 0.6529], ["O", 0.5459, 0.7547, 0.7506], ["O", 0.5022, 0.9898, 0.9637], ["O", 0.4972, 0.1894, 0.6454], ["Sn", 0.7116, 0.7993, 0.726], ["Sn", 0.3235, 0.4909, 0.9406], ["Sn", 0.7894, 0.4959, 0.6264], ["O", 0.0457, 0.3934, 0.7014], ["O", 0.0257, 0.9992, 0.9643], ["Sn", 0.1807, 0.1579, 0.9421], ["O", 0.8424, 0.1686, 0.6037], ["O", 0.1173, 0.4646, 0.8058], ["Sn", 0.0366, 0.0951, 0.8268], ["O", 0.1661, 0.9077, 0.6621], ["O", 0.1968, 0.2764, 0.8423], ["O", 0.6734, 0.1438, 0.8575], ["O", 0.7616, 0.3892, 0.6875]]}, "definitions": "The barrier for holes is the channel's valence edge less the insulator's, and that for electrons is the insulator's conduction edge less the channel's. By our own rule, the glass's valence edge passes over one filled level for every 20 anions, which in oxides usually puts it 0.2 to 0.7 eV under the highest, and with nitrogen can put it further. Its conduction edge passes over up to as many empty levels that are spread over fewer than ten atoms.", "run_times": ["r²SCAN and HSE06 on the channel's crystal (4 atoms): 11 s on 16 vCPUs (Intel Xeon).", "melt, quench and vibrations of the glass with PET-MAD, 6 runs (93 atoms): 1,549 to 2,548 s each on 4 vCPUs (AMD EPYC).", "r²SCAN relaxation of the glass in the DFT code, 6 runs (93 atoms): 180 to 453 s each on 16 vCPUs (AMD EPYC, Intel Xeon).", "levels of the glass in the DFT code, once with HSE06 and twice with dielectric-dependent PBE0, 6 runs (93 atoms): 226 to 415 s each on 16 vCPUs (AMD EPYC, Intel Xeon).", "melt and quench of the insulator on the channel with PET-MAD, 10 runs (301 atoms): 1,029 to 1,994 s each on 16 vCPUs (AMD EPYC, Intel Xeon).", "r²SCAN relaxation of the stack in the DFT code, 10 runs (391 atoms): 469 to 1,526 s each on 16 vCPUs (AMD EPYC, Intel Xeon)."]}